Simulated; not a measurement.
{"film": "amorphous In–Sc oxide (In:Sc = 5:1)", "defect": "one added H", "series": "Added H atoms in amorphous In–Sc oxide (In:Sc = 5:1), from site to site", "method": "Plane-wave PAW DFT in our DFT code, at the one k-point (¼, ¼, ¼) and at the film's own fixed lattice. r²SCAN found the structures, with the middle of a smooth cutoff at 330 eV in the searches and then at 540 eV. HSE06, DD-PBE0 and HISS are single points at those structures, at 510 eV. DD-PBE0 has 1/ε∞ = 0.246 of exact exchange, by the film's calculated ε∞, and HISS is a double range-separated hybrid. An even number of electrons was relaxed without spin, and then tested for a lower magnetic state in r²SCAN, but in the hybrids only at saddles with a narrow gap. \"HSE06, relaxed\" is no single point, but has each structure converged again in HSE06. At each charge DFT relaxed starting structures about the site, and for a full shell that stayed there a learned potential proposed more. The lowest form at the site was taken, which needn't be the lowest in the cell. Where hops were searched, it then settled, step by step, into any lower minimum that it reaches with its electrons kept, either over less than 0.2 eV or, if that minimum is no hop away, by a way no higher than its lowest hop. Values are for the settled form unless they say otherwise. H was searched throughout one sphere, of radius 3.5 Å about an O, so its forms lie at different places. At +1 it's a hydroxyl. At −1 it was searched as H⁻ on metal, and separately as a hydroxyl beside two electrons that metals trap within 4.2 Å of the H, and a level takes the lower of those in each method unless it says otherwise. That second search mostly began by drawing two metals together as the O between them made way, or by making room for a lone pair on any Sn, Sb or Ge. It had no learned potential, hops or settling, so how fast its form arises is unknown, and charge 0 wasn't started from it. A hop moves an O or H by over 1.5 Å to another site, or changes what an H is bonded to. It keeps any trapped electrons at every minimum and saddle on its way, and in r²SCAN has a barrier back of at least 0.15 eV. Its barrier is r²SCAN's highest saddle over the start, with no zero-point energy or correction for images. Where it has several, those within 0.1 eV of that one were tested too, and some lower ones, as where its prefactor is large. Its rate adds the waiting time over any of them that lengthens the wait by a quarter or more in some method. An untested one may still be the slowest. A rate is along that one way, and counts no time in any minimum but the start. A hop's end may fall further. A single hop may be undone, so these aren't the activation energies of diffusion. Climbing-image nudged elastic bands (NEBs) ran towards the likeliest neighbouring minima. A saddle was sought at each hump, and any that converged was relaxed down both sides, until saddles, or NEBs with no hump, joined the two ends, or a few rounds had run. The lowest hops found are given, with each sort of end in turn. Rates are from harmonic transition-state theory with quantum modes and no thermal expansion, times Skodje and Truhlar's tunnelling factor for a parabolic barrier. A prefactor is one saddle's rate divided by exp(−barrier/kT), so it includes the zero-point energy, which the barrier leaves out. Every method's rate has r²SCAN's prefactor, in which any other mode within 15 cm⁻¹ of zero counts as 15. The modes are the whole cell's, at the lower cutoff. Structures and charges are r²SCAN's. A metal counts as bonded to O and to H within 2.65 and 2.45 Å for In and 2.7 and 2.5 Å for Sc. A bond to O is broken or made if it passes that by 0.15 Å on both sides. Coordinates are in Å from the O, the vacant site, the H or the middle of two H.", "film's_making": "The film is modelled by 6 cubic and periodic cells of 150 atoms, with no surface and no hydrogen of their own. They're fully oxidised (In at +3, Sc at +3), so no cation dopes them, and they have no carriers. A learned potential cooled each from a melt, at 30 K/ps from 1,900 to 700 K, at no pressure. Its cations began mixed at random, and cells so small can't show whether they would separate. 2 more of this film's cells were dropped for beginning to crystallise. r²SCAN relaxed the cells to zero pressure, though a cube keeps a shear stress, mostly of 1 to 2 GPa, and aged them: it put a vacancy (neutral, and +2) or a proton at each O, or a hydride beside each metal atom, relaxed, undid that and relaxed again, and kept forms that were over 0.04 eV lower with no O–O or metal–metal bond. A wider search can still find lower ones. A sputtered or ALD film isn't made so, and its structure may differ.", "known_errors": "A random sample of defects was repeated, across some tens of amorphous oxides of In or Sn with various other cations. At the same structures, 55 r²SCAN barriers differed in VASP by 0.04 eV (root mean square; 5% of their mean). Against the RPA at the same structures, 227 barriers differed by 14% of their mean in r²SCAN, 8% in HSE06, 7% in DD-PBE0 and 18% in HISS (root mean squares). On average r²SCAN's were 7% lower, and HISS's 7% higher. The following tests are of the same methods in amorphous In–Ga–Zn oxides, and not in this film. At 34 sites r²SCAN's search was repeated with twice the effort and another seed. Of their 50 lowest barriers, 37 stayed within 0.05 eV. The rest moved by a median of 24%, and three several-fold, mostly as the defect began in another form. At the full cutoff and with opposite finite differences, 12 hops' r²SCAN prefactors moved by 0.08 of a decade (root mean square; 20%), but the harmonic approximation itself wasn't tested. Converged again in cells eight times as large, in r²SCAN at the lower cutoff, 61 barriers moved by 0.10 eV (root mean square; 12% of their mean), and most where the defect rearranges the film widely. Nine more had saddles whose filled level lay over r²SCAN's conduction edge or within 0.3 eV of it, and at least four of those ionised. Even with their electrons kept at the defect, the nine fell by 25% on average (17% in HSE06 at those structures), and two by over 75%. ", "lab_check": "Nothing that this method gives for defects in this film has been checked against measurements. Against six measured amorphous oxides with Sn or Mg, HSE06's gaps were on average 31% too narrow, and HISS's and DD-PBE0's 12 and 15% off (root mean squares). What follows is of the same method in oxides of In, Ga and Zn alone. We found no measurement of single hops in a film, or of H⁻'s, so only H⁺'s long-range diffusion was tested. For H⁺ in crystalline In₂O₃, HSE06's diffusivity at 450 °C was 6 times the measured one, within our bar of 30 times, but its activation energy was 44% (0.21 eV) too high, which misses our bar of 25%. In amorphous InGaZnO₄, HSE06's diffusivity (a geometric mean of eight cells) was off from four measured ones by a factor of 12 (from the logarithms' root mean square), within the bar of 30, being about 12 times too low at 100 °C and 19 times too high at 400. Its activation energy was 54% (0.44 eV) over the slope through those four, which misses the bar of 25%, and the other methods' were 46 to 68% over. The search was widened after the first comparison, in which HSE06 had a factor of 14 and 61%. The four are from one study, by way of a later paper's figure, of films rich in H whose ratio we took to be 1:1:1, and don't lie on one line: deuterium's slope up to 200 °C is 0.89 eV, and H's from 300 °C is 1.29. In crystalline ZnO, where we set no bar as measured slopes disagree, HSE06's diffusivity at 300 °C was about 85 times two measured ones, which traps may lower. Models of films' anneals and transistors' drift that were built on like calculations have missed their tests against measurements.", "cell": {"atoms": "In50 Sc10 O90", "side_Å": 12.53, "film's_density_g/cm³": 6.45}, "site": "cell 6, site 109, an O that was chosen at random, apart from its cell's others", "charges": [{"charge": "+1", "start": {"hydrogen_is": "a hydroxyl", "hydrogen": [{"nearest_O_Å": 0.984, "next_O_Å": 1.73, "between_those_O_Å": 2.7, "nearest_O's_metals": "In at 2.21 Å (6 O), Sc at 2.25 Å (6 O), In at 2.34 Å (6 O)", "Bader_charge_e": 0.59}]}, "search": "16 relaxations at neighbouring places, 32 NEBs and 36 saddles", "hops": [{"hop": "the proton moves to another O", "saddles_on_the_way": 2, "H_moves_Å": [3.44], "film's_change": {"furthest_move": "O by 0.36 Å"}, "saddle": {"its_unstable_mode_moves_most": "H", "hydrogen": [{"nearest_O_Å": 1.126, "next_O_Å": 1.32, "between_those_O_Å": 2.4, "nearest_O's_metals": "Sc at 2.09 Å (6 O), In at 2.09 Å (5 O), In at 2.12 Å (5 O)", "Bader_charge_e": 0.59}], "atoms_within_3.5_Å_of_the_moving_H_xyz": "H 0.00 0.00 0.00; O 1.05 -0.34 -0.22; O -1.10 0.71 -0.17; Sc 0.55 0.91 -1.81; In -2.03 -0.99 0.86; O 0.95 2.33 -0.03; O -0.12 -2.18 1.33; In 2.28 0.97 0.85; In -0.79 2.19 1.32; O -1.24 0.26 2.58; In 1.71 -2.30 0.24; O -2.11 -1.91 -1.11; O -0.77 0.38 -3.08; In 0.20 -1.12 3.17", "imaginary_wavenumber_cm⁻¹": 550}, "end": {"hydrogen_is": "a hydroxyl", "hydrogen": [{"nearest_O_Å": 1.038, "next_O_Å": 1.46, "between_those_O_Å": 2.41, "nearest_O's_metals": "Sc at 2.08 Å (6 O), In at 2.12 Å (5 O), In at 2.18 Å (5 O)", "Bader_charge_e": 0.61}]}, "end_over_the_start_eV": {"r²SCAN": 0.59, "HSE06": 0.59, "DD-PBE0": 0.59, "HISS": 0.65, "HSE06, relaxed": 0.59}, "barrier_eV": {"r²SCAN": 0.83, "HSE06": 0.87, "DD-PBE0": 0.88, "HISS": 0.98, "HSE06, relaxed": 0.88}, "barrier's_range_across_methods": {"eV": 0.15, "percent_of_their_mean": 17}, "zero-point_change_eV": -0.1, "other_saddles_that_slow_it": [{"over_r²SCAN's_highest_eV": {"r²SCAN": -0.06, "HSE06": -0.07, "DD-PBE0": -0.07, "HISS": -0.11}, "imaginary_wavenumber_cm⁻¹": 209, "zero-point_change_eV": -0.02, "prefactor_THz": {"100 °C": 29.0, "250 °C": 30.0, "400 °C": 30.0}}], "rates": {"100 °C": {"prefactor_THz": 160.0, "log10_of_the_rate_per_second": {"r²SCAN": 2.6, "HSE06": 2.2, "DD-PBE0": 2.2, "HISS": 0.9, "HSE06, relaxed": 2.1}, "range_in_decades": 1.8, "H's_rate_over_D's": 2.0}, "250 °C": {"prefactor_THz": 68.0, "log10_of_the_rate_per_second": {"r²SCAN": 5.6, "HSE06": 5.2, "DD-PBE0": 5.2, "HISS": 4.3, "HSE06, relaxed": 5.2}, "range_in_decades": 1.3, "H's_rate_over_D's": 1.8}, "400 °C": {"prefactor_THz": 43.0, "log10_of_the_rate_per_second": {"r²SCAN": 7.2, "HSE06": 6.9, "DD-PBE0": 6.9, "HISS": 6.2, "HSE06, relaxed": 6.9}, "range_in_decades": 1.0, "H's_rate_over_D's": 1.6}}, "notes": ["Its rates, and H's over D's (in r²SCAN), count the other saddle given too, while the barrier and the prefactor beside them are those of r²SCAN's highest alone. A height over it is from single points at both saddles, as the search left them, with spin tested only at a narrow gap. Relaxed HSE06 takes HSE06's."]}, {"hop": "the proton moves to another O", "saddles_on_the_way": 4, "H_moves_Å": [2.98], "film's_change": {"furthest_move": "O by 0.95 Å", "move_over_0.5_Å": "3 O", "bonds_broken": "2 In–O", "bonds_made": "2 In–O"}, "saddle": {"its_unstable_mode_moves_most": "H", "hydrogen": [{"nearest_O_Å": 1.17, "next_O_Å": 1.28, "between_those_O_Å": 2.4, "nearest_O's_metals": "In at 2.08 Å (5 O), In at 2.20 Å (6 O), In at 2.20 Å (6 O)", "Bader_charge_e": 0.58}], "atoms_within_3.5_Å_of_the_moving_H_xyz": "H 0.00 0.00 0.00; O 0.57 0.20 1.00; O -0.81 0.26 -0.96; In -0.38 2.07 0.32; In -1.74 -1.55 -0.34; O 1.71 -0.84 -1.45; In 2.48 0.49 -0.05; O 1.24 1.96 -1.03; O 0.14 -2.55 0.31; In 0.65 -1.54 2.14; Sc 0.76 0.41 -2.61; O -2.10 1.95 1.51; In 2.04 -2.73 -0.76", "imaginary_wavenumber_cm⁻¹": 824}, "end": {"hydrogen_is": "a hydroxyl", "hydrogen": [{"nearest_O_Å": 1.067, "next_O_Å": 1.42, "between_those_O_Å": 2.49, "nearest_O's_metals": "In at 2.22 Å (5 O), In at 2.22 Å (5 O), In at 2.26 Å (6 O)", "Bader_charge_e": 0.61}]}, "end_over_the_start_eV": {"r²SCAN": 0.65, "HSE06": 0.55, "DD-PBE0": 0.56, "HISS": 0.52, "HSE06, relaxed": 0.57}, "barrier_eV": {"r²SCAN": 0.99, "HSE06": 0.89, "DD-PBE0": 0.9, "HISS": 0.85, "HSE06, relaxed": 0.87}, "barrier's_range_across_methods": {"eV": 0.14, "percent_of_their_mean": 15}, "zero-point_change_eV": -0.07, "other_saddles_that_slow_it": [{"over_r²SCAN's_highest_eV": {"r²SCAN": -0.03, "HSE06": -0.04, "DD-PBE0": -0.04, "HISS": -0.01}, "imaginary_wavenumber_cm⁻¹": 90, "zero-point_change_eV": 0.02, "prefactor_THz": {"100 °C": 3.7, "250 °C": 4.0, "400 °C": 4.1}}, {"over_r²SCAN's_highest_eV": {"r²SCAN": -0.04, "HSE06": 0.08, "DD-PBE0": 0.07, "HISS": 0.2}, "imaginary_wavenumber_cm⁻¹": 157, "zero-point_change_eV": 0.0, "prefactor_THz": {"100 °C": 7.8, "250 °C": 8.6, "400 °C": 9.0}}, {"over_r²SCAN's_highest_eV": {"r²SCAN": -0.21, "HSE06": -0.08, "DD-PBE0": -0.09, "HISS": 0.02}, "imaginary_wavenumber_cm⁻¹": 209, "zero-point_change_eV": -0.02, "prefactor_THz": {"100 °C": 29.0, "250 °C": 30.0, "400 °C": 30.0}}], "rates": {"100 °C": {"prefactor_THz": 39.0, "log10_of_the_rate_per_second": {"r²SCAN": -0.5, "HSE06": -0.2, "DD-PBE0": -0.2, "HISS": -1.2, "HSE06, relaxed": 0.1}, "range_in_decades": 1.3, "H's_rate_over_D's": 1.4}, "250 °C": {"prefactor_THz": 17.0, "log10_of_the_rate_per_second": {"r²SCAN": 3.2, "HSE06": 3.5, "DD-PBE0": 3.5, "HISS": 2.9, "HSE06, relaxed": 3.7}, "range_in_decades": 0.9, "H's_rate_over_D's": 1.4}, "400 °C": {"prefactor_THz": 11.0, "log10_of_the_rate_per_second": {"r²SCAN": 5.2, "HSE06": 5.5, "DD-PBE0": 5.5, "HISS": 5.1, "HSE06, relaxed": 5.7}, "range_in_decades": 0.6, "H's_rate_over_D's": 1.4}}, "notes": ["Its rates, and H's over D's (in r²SCAN), count the other saddles given too, while the barrier and the prefactor beside them are those of r²SCAN's highest alone. A height over it is from single points at both saddles, as the search left them, with spin tested only at a narrow gap. Relaxed HSE06 takes HSE06's."]}, {"hop": "the proton moves to another O", "saddles_on_the_way": 2, "H_moves_Å": [2.84], "film's_change": {"furthest_move": "O by 0.86 Å", "move_over_0.5_Å": "3 O and 2 In", "bonds_broken": "4 In–O", "bonds_made": "2 In–O"}, "saddle": {"its_unstable_mode_moves_most": "H", "hydrogen": [{"nearest_O_Å": 1.185, "next_O_Å": 1.29, "between_those_O_Å": 2.44, "nearest_O's_metals": "In at 2.11 Å (6 O), In at 2.22 Å (6 O), In at 2.22 Å (6 O)", "Bader_charge_e": 0.6}], "atoms_within_3.5_Å_of_the_moving_H_xyz": "H 0.00 0.00 0.00; O -0.01 0.88 0.79; O 0.07 -1.19 -0.48; In 0.66 -0.94 1.86; O -0.48 1.30 -1.85; In -1.31 -0.61 -2.09; O 2.40 -0.80 0.64; O -2.60 -0.30 -0.17; In 0.24 2.63 -0.37; In -2.04 0.72 1.66; Sc 1.65 -2.24 -1.22; O -1.08 -0.57 2.99; In 3.14 0.65 -0.60; O 2.14 2.19 -1.56", "imaginary_wavenumber_cm⁻¹": 972}, "end": {"hydrogen_is": "a hydroxyl", "hydrogen": [{"nearest_O_Å": 0.979, "next_O_Å": 1.98, "between_those_O_Å": 2.67, "nearest_O's_metals": "In at 2.14 Å (6 O), In at 2.28 Å (6 O), In at 2.29 Å (6 O)", "Bader_charge_e": 0.59}]}, "end_over_the_start_eV": {"r²SCAN": 0.91, "HSE06": 0.78, "DD-PBE0": 0.79, "HISS": 0.69, "HSE06, relaxed": 0.79}, "barrier_eV": {"r²SCAN": 1.14, "HSE06": 1.03, "DD-PBE0": 1.04, "HISS": 0.98, "HSE06, relaxed": 1.04}, "barrier's_range_across_methods": {"eV": 0.16, "percent_of_their_mean": 15}, "zero-point_change_eV": -0.07, "rates": {"100 °C": {"prefactor_THz": 100.0, "log10_of_the_rate_per_second": {"r²SCAN": -1.4, "HSE06": 0.1, "DD-PBE0": 0.0, "HISS": 0.8, "HSE06, relaxed": 0.0}, "range_in_decades": 2.2, "H's_rate_over_D's": 4.4}, "250 °C": {"prefactor_THz": 39.0, "log10_of_the_rate_per_second": {"r²SCAN": 2.6, "HSE06": 3.7, "DD-PBE0": 3.6, "HISS": 4.2, "HSE06, relaxed": 3.6}, "range_in_decades": 1.5, "H's_rate_over_D's": 2.8}, "400 °C": {"prefactor_THz": 24.0, "log10_of_the_rate_per_second": {"r²SCAN": 4.9, "HSE06": 5.7, "DD-PBE0": 5.6, "HISS": 6.1, "HSE06, relaxed": 5.6}, "range_in_decades": 1.2, "H's_rate_over_D's": 2.3}}}]}, {"charge": "−1", "start": {"hydrogen_is": "H on metal", "hydrogen": [{"nearest_O_Å": 2.521, "its_metals": "In at 1.99 Å (5 O), In at 2.05 Å (5 O), In at 2.17 Å (5 O)", "Bader_charge_e": -0.5}]}, "search": "41 relaxations at neighbouring places, 12 NEBs and 19 saddles", "ionising": "It can give electrons to the conduction band, as it becomes a hydroxyl. In r²SCAN the lowest such way found has its top 1.42 eV over the start. That is only an upper bound, and has no rate, since the band lies well over its true edge at this k-point.", "hops": "None with a converged saddle and its electrons trapped all the way was found within about 2.5 eV, which doesn't show that there is none."}], "note_on_the_runs": "A run of rough relaxations has up to four, with the time of all and the steps of the longest.", "run_times": ["rough r²SCAN relaxations of a search, in our DFT code, 16 runs (151 atoms): 124 to 1,170 s each on 4 vCPUs (AMD EPYC, Intel Xeon).", "rough r²SCAN bands, with their saddles and descents, in our DFT code, 44 runs (151 atoms): 170 to 3,054 s each on 4 vCPUs (AMD EPYC, Intel Xeon).", "r²SCAN saddle search and single point, in our DFT code, 4 runs (151 atoms): 298 to 928 s each on 8 vCPUs (AMD EPYC, Intel Xeon).", "single points in HSE06, DD-PBE0, HISS, with the search for lower states, in our DFT code, 6 runs (151 atoms): 592 to 1,653 s each on 16 vCPUs (AMD EPYC, Intel Xeon).", "HSE06 saddle search and single point, in our DFT code, 3 runs (151 atoms): 607 to 1,552 s each on 16 vCPUs (AMD EPYC, Intel Xeon).", "r²SCAN relaxation and single point, in our DFT code, 3 runs (151 atoms): 185 to 334 s each on 8 vCPUs (AMD EPYC, Intel Xeon).", "HSE06 relaxation and single point, in our DFT code, 3 runs (151 atoms): 350 to 961 s each on 16 vCPUs (AMD EPYC, Intel Xeon).", "the whole cell's rough r²SCAN force constants, by finite differences, in our DFT code, 7 runs (151 atoms): 145 to 213 s each on one H100.", "single points in r²SCAN, HSE06, DD-PBE0, HISS, with the search for lower states, in our DFT code, 5 runs (151 atoms): 43 to 57 s each on one H100."]}